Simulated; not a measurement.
{"formula": "VP2O7", "space_group": "P2_1", "property": "core-level shift in X-ray photoemission", "of": {"line": "O 1s", "reference": "IrO₂, in space group 136"}, "method": {"name": "r²SCAN without a U or spin–orbit coupling, with a core electron taken out of one atom in a supercell of 80 atoms, and the valence electrons relaxed (ΔSCF). Our own script subtracts the reference crystal's result", "program": "VASP 6.6.1, with our DFT code and pydefect 0.10.1 for a charged supercell's images", "known_error": "Our only tests on magnets were ten lines of Fe, Co, Ni, NiO, Co₃Sn₂S₂, CuBi₂O₄ and VN (to which r²SCAN gives moments), of which divalent Cu's lay 1.5 eV below the measured one, and the others from 0.7 below to 0.4 above, while in ionic oxides without moments most lines were about 1 eV too high."}, "notes": ["The spins were started in the crystal's ferromagnetic order, but without its U. The reference, IrO₂, is calculated with no moments allowed, so any shift includes what the moments themselves do.", "The hole leaves the supercell charged. The screening part includes a correction of +0.52 eV for its periodic images, with the electrons' permittivity of 3.6 to 4.4 that our DFT code gives in PBEsol+U.", "Counted from the valence band's top, as the known error's measurements of such crystals are too, a shift tells as much of that top as of the atom's charge. Counted from the Fermi level, as most spectra are, the line would lie higher by up to that top's real distance from the conduction band. The top is r²SCAN's, whose error differs between kinds of state, so a small shift between two crystals with unlike tops may be the functional's.", "The sites of O are numbered as the structure lists them, and a value without a site is the mean over its atoms.", "A positive shift is a higher binding energy than the reference's. The initial-state part is from the level's depth in the ground state, and the screening part is positive where the hole is screened less well than in the reference. Satellites, vibrations and surfaces are left out.", "The level's depth is from the crystal's own cell, and the screening part from two runs of the supercell with the same settings, with the hole and without. There the hole's atom is a species of its own, and the others may have softer PAW files.", "The reference was calculated at its measured structure.", "The remaining notes are on the crystal's structure and ground state.", "r²SCAN+U can choose the wrong magnetic order, or give one to a crystal that really has none.", "A U can give moments to a compound with one d electron that really has none, as it does the metal SrVO₃, and VO₂, whose ions really pair."], "caution": "The crystal's structure or ground state is in some doubt; see the notes after the results.", "structure": {"cell": {"a": 4.803, "b": 7.908, "c": 6.891, "beta": 105.98}, "sites": [["V", "2a", 0.2122, 0, 0.2263], ["P", "2a", 0.2335, 0.2689, 0.602], ["P", "2a", 0.3927, 0.6822, 0.0094], ["O", "2a", 0.0294, 0.8251, 0.3296], ["O", "2a", 0.1358, 0.1669, 0.4111], ["O", "2a", 0.1559, 0.5511, 0.9634], ["O", "2a", 0.2799, 0.8604, 0.0145], ["O", "2a", 0.4111, 0.1391, 0.7687], ["O", "2a", 0.4117, 0.1721, 0.1317], ["O", "2a", 0.4257, 0.4189, 0.5903]], "relaxed_in": "r²SCAN+U (U = 1 eV on V)", "starting_structure": "a measured one from the Crystallography Open Database"}, "values": {"binding_energy_from_the_valence_band_top_eV": 530.46, "binding_energy_shift_eV": 0.46, "initial_state_part_eV": -1.74, "screening_part_eV": 2.2, "binding_energy_from_the_valence_band_top_by_site_eV": {"O1": 530.22, "O2": 530.29, "O3": 530.2, "O4": 530.24, "O5": 531.82, "O6": 530.23, "O7": 530.19}, "binding_energy_shift_by_site_eV": {"O1": 0.22, "O2": 0.29, "O3": 0.2, "O4": 0.24, "O5": 1.82, "O6": 0.23, "O7": 0.19}, "initial_state_part_by_site_eV": {"O1": -1.71, "O2": -1.98, "O3": -2.0, "O4": -1.96, "O5": -0.85, "O6": -1.72, "O7": -2.0}, "screening_part_by_site_eV": {"O1": 1.93, "O2": 2.27, "O3": 2.2, "O4": 2.2, "O5": 2.67, "O6": 1.95, "O7": 2.19}, "counted_from": "the valence band's top", "reference_counted_from": "the Fermi level"}, "ground_state": {"method": "r²SCAN+U", "program": "our DFT code", "energy_above_hull_meV_per_atom": 0, "magnetic_order": "ferromagnetic", "kind_of_order_is_decided_in_this_method": false}, "notes_on_the_results": {"notes": ["In r²SCAN, whose gaps are usually too narrow, the hole at O4, O6 and O7 pulls an empty level down to the valence band, and 0.1 electrons fall into it. That makes the energy less sure than usual. If a real hole does so too, its line has satellites, and this is the energy of its best screened part.", "The remaining notes are on the crystal's structure and ground state.", "The magnetic order is undecided, since the lowest states are too close to rank with confidence.", "The gap depends on the order: in r²SCAN+U and on the same k-points, another state, with opposed spins and no net moment, has a gap that is 0.26 eV wider."]}, "run_times": {"this_property": ["Our DFT code, PBEsol+U DFPT permittivity and Born charges with their ground state (20 atoms, 144 k-points, further k-points of its own for the field's response, spin-polarised): 2.4 min on 16 vCPUs (AMD EPYC).", "pydefect, image-charge correction: 1 s on 4 vCPUs (AMD EPYC).", "Its runs, timed or not, include those on its reference."]}}